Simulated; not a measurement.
{"formula": "Ba2ScRuO6", "space_group": "Fm-3m", "property": "infrared spectrum", "method": {"name": "r²SCAN, from the harmonic vibrations at Γ and the Born charges, with those charges from Berry phases, and with the electronic permittivity in HSE06", "program": "dft", "known_error": "In our tests of r²SCAN on 200 measured infrared and Raman lines of 41 crystals, half of the frequencies were within 1.6% and nine in ten within 7%, soft ones worst, but no intensity was compared with a measurement; none of those tests was on a magnet."}, "notes": ["In our tests HSE06's electronic permittivity was 5% below the measured one in MnO, and 7 to 25% below PBEsol+U's in four oxides.", "By symmetry, the optical modes are A1g + Eg + 2T2g, seen in Raman spectra alone; 4T1u, seen in infrared spectra alone; and T1g + T2u, seen in neither.", "Only a few kinds of bond are examined in naming a mode's motion, so it may also stretch others.", "The magnetic order has less symmetry than the atoms, and the modes are averaged over its domains, so any splitting that it causes is left out.", "The lines are at their harmonic, transverse frequencies. Stability away from Γ wasn't calculated. Intensities are areas, averaged over directions and for a mole of the formula as it's written. A relative one has the largest as 100, and is null where symmetry forbids the line. Only the main shares of the kinetic energy are given.", "The remaining notes are on the crystal's structure and ground state.", "r²SCAN can choose the wrong magnetic order, or give one to a crystal that really has none."], "caution": "The crystal's structure or ground state is in some doubt; see the notes after the results.", "values": {"infrared_active_lines": 4, "strongest_line_cm-1": 258, "its_intensity_km_per_mol": 8478, "total_intensity_km_per_mol": 15488, "highest_polar_longitudinal_frequency_cm-1": 717, "lines": [{"frequency_cm-1": 122, "symmetry": "T2g", "relative_intensity": null, "raman_active": true, "kinetic_energy": "Ba 100%"}, {"frequency_cm-1": 145, "symmetry": "T1u", "relative_intensity": 11, "raman_active": false, "kinetic_energy": "Ba 47%, Ru 24%, O 23%"}, {"frequency_cm-1": 146, "symmetry": "T1g", "relative_intensity": null, "raman_active": false, "kinetic_energy": "O 100%"}, {"frequency_cm-1": 258, "symmetry": "T1u", "relative_intensity": 100, "raman_active": false, "kinetic_energy": "Sc 68%, O 31%"}, {"frequency_cm-1": 290, "symmetry": "T2u", "relative_intensity": null, "raman_active": false, "kinetic_energy": "O 100%"}, {"frequency_cm-1": 368, "symmetry": "T1u", "relative_intensity": 13, "raman_active": false, "kinetic_energy": "Ru 49%, O 34%, Sc 17%"}, {"frequency_cm-1": 388, "symmetry": "T2g", "relative_intensity": null, "raman_active": true, "kinetic_energy": "O 100%"}, {"frequency_cm-1": 511, "symmetry": "T1u", "relative_intensity": 59, "raman_active": false, "kinetic_energy": "O 93%", "motion": "stretches Ru–O"}, {"frequency_cm-1": 513, "symmetry": "Eg", "relative_intensity": null, "raman_active": true, "kinetic_energy": "O 100%", "motion": "stretches Ru–O"}, {"frequency_cm-1": 757, "symmetry": "A1g", "relative_intensity": null, "raman_active": true, "kinetic_energy": "O 100%", "motion": "stretches Ru–O"}]}, "structure": {"cell": {"a": 8.138}, "sites": [["Ba", "8c", 0.25, 0.25, 0.25], ["Sc", "4a", 0, 0, 0], ["Ru", "4b", 0.5, 0.5, 0.5], ["O", "24e", 0.2587, 0, 0]], "relaxed_in": "r²SCAN", "starting_structure": "a calculated one from the Alexandria database"}, "ground_state": {"method": "r²SCAN", "program": "dft", "energy_above_hull_meV_per_atom": 0, "magnetic_order": "antiferromagnetic"}, "notes_on_the_results": {"notes": ["The Born charges, as means over directions and each element's atoms, are 2.74 for Ba, 5.96 for Sc, 6.10 for Ru and −2.92 for O. A line's dipole needn't follow from the mean Born charges, since their principal values run from −5.02 to −1.87 for O. A flat surface's strongest phonon polariton, at which the permittivity is −1, lies at 680 cm⁻¹, and most of its motion is that of lines of higher frequency than the one at 258 cm⁻¹.", "The remaining notes are on the crystal's structure and ground state.", "Without a U, the gap in r²SCAN of a compound with moments on an open d shell can be several times too narrow.", "The ground state leaves out spin–orbit coupling, which is strong on Ru, and can change or remove the moments, and with them the order and any gap."]}, "run_times": {"this_property": ["r²SCAN finite-difference Γ-point phonons with their ground state (20 atoms, 96 k-points, spin-polarised): 1.9 min on 16 vCPUs (AMD EPYC).", "r²SCAN single point with Berry-phase polarisation, 13 runs (20 atoms, 245 k-points, spin-polarised): 7 to 54 s each on 16 vCPUs (AMD EPYC), summing to 5.5 min.", "HSE06 single point (20 atoms, 36 k-points, spin-polarised): 18 s on 16 vCPUs (AMD EPYC).", "HSE06 DFPT permittivity and Born charges with their ground state (20 atoms, 36 k-points, further k-points of its own for the field's response, spin-polarised): 3.4 min on 32 vCPUs (AMD EPYC).", "Together these used 3.9 vCPU-hours."]}}